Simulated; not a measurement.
{"formula": "CaPtO3", "space_group": "Cmcm", "property": "band gap under pressure", "method": {"name": "r²SCAN, from cells of slightly less and more volume with the shape and atoms relaxed, at 0 K", "program": "dft", "known_error": "In our tests of r²SCAN on nine mostly stiff crystals without moments, the gap's dE/d ln V was on average 1.0 eV from the measured one and its dE/dP 7 meV per GPa, though a soft crystal's error per GPa can be many times that."}, "notes": ["The slopes leave out spin–orbit coupling, which can change them.", "The remaining notes are on the crystal's structure and ground state.", "The measured crystal that matches it was made under high pressure, and may be only metastable at normal pressure.", "In our tests on compounds of Rh, Ir, Pd, Pt or Au with oxygen or a halogen, the gap in r²SCAN was typically 30 to 50% narrower than HSE06's, which may itself be too wide."], "values": {"gap_slope_with_pressure_meV_per_GPa": 11.2, "gap_slope_with_log_volume_eV": -1.89, "least_direct_gap_slope_with_log_volume_eV": -1.81, "hydrostatic_bulk_modulus_GPa": 168}, "structure": {"cell": {"a": 3.142, "b": 9.89, "c": 7.35}, "sites": [["Ca", "4c", 0, 0.2496, 0.25], ["Pt", "4a", 0, 0, 0], ["O", "4c", 0, 0.9169, 0.25], ["O", "8f", 0, 0.372, 0.5472]], "relaxed_in": "r²SCAN", "starting_structure": "a measured one from the Crystallography Open Database"}, "ground_state": {"method": "r²SCAN", "program": "dft", "energy_above_hull_meV_per_atom": 0, "band_gap_eV": 1.66, "band_gap_with_spin_orbit_eV": 1.71, "magnetic_order": "none"}, "notes_on_the_results": {"notes": ["With 2% less and more volume (steps of 0.02 in ln V), and the shape and atoms relaxed, the pressure changes by +3.53 and −3.20 GPa, which is a bulk modulus of 168 GPa. Each 1% of volume changes a by 0.28%, b by 0.45% and c by 0.27%.", "The r²SCAN gap changes by +38 meV when squeezed and by −37 meV when stretched, so dE/d ln V is −1.89 eV and dE/dP is 11.2 meV per GPa.", "The least direct gap changes by +37 meV when squeezed and by −35 meV when stretched, so its dE/d ln V is −1.81 eV and its dE/dP is 10.8 meV per GPa."]}, "run_times": {"this_property": ["r²SCAN relaxation in a fixed cell, 6 runs (10 atoms, 400 k-points): from 10 s (1 step) to 23 s (4 steps) on 16 vCPUs, summing to 96 s.", "r²SCAN single point with band energies, 3 runs (10 atoms, 96 k-points, bands at 67 k-points): 5 s each on 4 vCPUs (AMD EPYC), summing to 15 s.", "Together these used 27 vCPU-minutes."]}}